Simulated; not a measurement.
{"material": "amorphous SiO₂/largely crystalline HfO₂ with an oxide layer of 50% Mg and 50% Tm, at 3.6×10¹⁴ cations/cm²", "family": "thinner and thicker dipole layers between amorphous silica and largely crystalline hafnia", "design": {"dopant": "Mg", "codopant": "Tm", "share": 50, "cations": 4}, "added_cations_1e14_per_cm2": {"Mg": 1.81, "Tm": 1.81}, "method": "Learned potentials made this structure. NEP89 quenched the two films, and PET-MAD relaxed them, and then, with every mass set to 25 u, melted the middle of the stack at 5000 K, held it at 3200 K for 4.5 ps, cooled it to 1400 K in 9 ps and then to 100 K, and relaxed it. r²SCAN in our DFT code at 500 eV (PAW, Γ point, dipole correction) then relaxed it for up to 12 steps, towards 0.12 eV/Å. Atoms tagged 0 stayed where the potentials put them, and those tagged 2 moved as one body. The undoped stacks' and crystalline oxides' values were calculated beforehand in our DFT code, with the same PAW files. A threshold shift is the vacuum step of a blank, which is the same stack with a layer of HfO₂, less this stack's. The learned potential is poor for open 4f shells, so it melted Lu in place of Tm, and only the DFT relaxation tells the two apart. There Tm is trivalent, with its 4f electrons held in the core, so their levels are left out of the gap. The blank's layer has as many cations as this one. What HSE06 adds to the blank is taken from a blank with eight. No cell was tested for whether bonds still join the silica to the hafnia.", "check_against_measurements": "At this dose the method failed its check. With La, Al and Y, mean shifts from the blank were 0.165 V off, where predicting no shift gives 0.166, though the three came out in the measured order. From the stack with no layer, which wasn't the check's zero, they were 0.05 V off. The measured values were interpolated or scaled from other doses, and the other elements and quantities are unchecked at this one. Measured with Mg alone, in other stacks: −0.2 V (Ritzenthaler et al., ICICDT 2015) and −0.5 V (Sato et al., VLSI Symposium 2008), both at unknown doses. No measured shift was compared for Tm.", "limits": "There is no silicon channel, gate metal or fixed charge, and the layer was put at the interface by hand. The potentials have no explicit long-range electrostatics. PET-MAD's energies favour large dipoles more than r²SCAN's do, so it probably exaggerates differences between layers. The slab's free faces can set its gap. The melt's height is fixed by an assumed volume for each oxide, which the added thickness mostly repeats.", "note": "This is one small glass. Its step scatters from glass to glass by 0.6 to 1.2 V, depending on the layer, so only the mean of many is a prediction. A state's shares are as our DFT code divides it among the atoms, and another division would give other shares.", "caution": "Some of these results are doubtful; see the notes after them.", "zero_of_the_shifts": "The blank only adds HfO₂ to HfO₂, which should shift nothing, yet its vacuum step lies 0.21 ± 0.05 V from that of the stack with no layer, for an unknown cause. So the zero of these shifts is unsure by about that much, and those from the blank were mostly more negative than the measured ones.", "threshold_shift_of_all_cells_V": {"mean": -0.26, "standard_error": 0.084, "cells": 127, "mean_from_the_stack_with_no_layer": -0.047}, "r2SCAN": {"vacuum_step_hafnia_less_silica_eV": -1.123, "slab_gap_eV": 4.33, "highest_filled_state_shares": {"O": 0.94, "Si": 0.02, "Hf": 0.02, "Tm": 0.01, "Mg": 0.01}, "lowest_empty_state_shares": {"O": 0.4, "Si": 0.0, "Hf": 0.6, "Tm": 0.0, "Mg": 0.0}, "threshold_shift_V": 0.46, "largest_force_left_eV_per_angstrom": 0.099, "dopants": {"Mg": {"effective_coordination_number": 3.77, "oxygen_bond_angstrom": 1.98, "share_of_its_oxygens_on_Si": 0.83, "share_of_its_oxygens_on_Hf": 0.33}, "Tm": {"effective_coordination_number": 5.61, "oxygen_bond_angstrom": 2.218, "share_of_its_oxygens_on_Si": 0.5, "share_of_its_oxygens_on_Hf": 0.7}}, "Si_O_Si_bridges": 40, "oxygens_on_one_Si": 15, "O_O_bonds": 0}, "structure_from_the_learned_potentials": {"cell_angstrom": [10.5, 10.5, 27.0], "elements": "O Si Si O Si Si O O O O O O O O Si Si O Si O O Si O Si O O O O O O O O O Si Si Si Si O Si O O O O O O O O O Si Si Si O O Si O Si Si Si O O Si O Si O O O O O O O O Si O O O O Hf O Hf Hf O O Hf O O Hf O O O O O O O O O Hf O O O O Hf Hf O Hf Hf Hf O O Hf O Hf O O Hf Hf Hf O Hf O Hf Hf O Hf O O O O O O O O O O O O Hf O O Hf O O Hf Hf O O Tm Mg O Mg Tm O O O O", "tags": "001111010100100111101010100001111000001110011111100001000101111000001001212112212111211222221112121212211222212222211212111111122121111222211212111111111", "positions_angstrom": [[3.792, 8.636, 7.48], [7.759, 6.128, 5.747], [9.991, 1.165, 9.283], [5.136, 9.461, 12.071], [10.45, 8.774, 8.756], [1.149, 9.986, 11.133], [2.529, 9.743, 5.551], [4.306, 5.4, 9.764], [0.84, 8.974, 7.354], [9.629, 7.368, 8.806], [9.82, 1.981, 7.882], [0.315, 0.647, 5.862], [0.901, 8.774, 10.07], [5.934, 2.507, 5.456], [5.158, 8.145, 8.221], [6.112, 9.468, 10.778], [8.555, 1.337, 12.908], [3.139, 1.921, 8.336], [6.234, 0.42, 10.045], [5.305, 6.587, 7.839], [0.611, 2.385, 17.355], [7.894, 6.068, 7.358], [4.351, 5.825, 11.349], [7.062, 10.428, 5.41], [6.638, 2.943, 9.525], [6.581, 5.103, 5.298], [7.075, 1.338, 7.608], [5.059, 8.904, 5.173], [7.426, 7.683, 5.338], [5.322, 8.45, 9.77], [2.588, 9.689, 11.816], [9.098, 2.164, 10.225], [8.044, 3.44, 10.191], [0.003, 4.905, 5.886], [1.467, 10.311, 6.635], [2.9, 5.617, 5.68], [6.392, 8.9, 7.478], [5.436, 4.038, 5.764], [3.667, 4.645, 12.248], [3.595, 7.251, 11.624], [7.248, 3.212, 14.317], [0.161, 3.307, 5.732], [8.515, 2.015, 5.56], [5.826, 5.952, 12.097], [0.089, 10.26, 12.302], [0.881, 0.892, 10.174], [2.78, 3.285, 8.886], [8.264, 2.88, 13.088], [6.123, 1.534, 8.883], [7.073, 1.446, 5.99], [10.377, 5.223, 7.484], [4.625, 1.343, 8.188], [3.629, 8.592, 5.844], [8.66, 4.817, 9.518], [6.535, 8.962, 5.839], [9.963, 1.967, 6.262], [4.356, 5.309, 8.103], [2.014, 1.945, 16.608], [9.2, 5.596, 5.164], [2.687, 3.855, 13.33], [1.965, 2.529, 12.866], [3.739, 8.674, 12.426], [9.508, 10.126, 8.927], [1.372, 5.433, 5.212], [4.016, 4.548, 5.093], [2.956, 5.472, 7.305], [5.168, 4.098, 7.379], [2.117, 0.875, 7.709], [7.56, 8.943, 11.244], [3.246, 7.139, 5.272], [9.157, 5.873, 8.337], [7.718, 3.697, 11.766], [4.184, 7.524, 21.907], [9.456, 9.285, 16.278], [0.686, 10.338, 21.862], [5.94, 10.268, 17.738], [4.135, 9.309, 18.197], [0.686, 3.719, 20.372], [4.186, 8.97, 20.385], [9.268, 4.365, 15.997], [5.938, 5.134, 19.891], [2.509, 5.669, 17.843], [0.592, 6.528, 18.025], [9.843, 6.813, 15.745], [4.185, 3.718, 20.375], [9.752, 3.456, 13.424], [4.379, 1.18, 17.271], [5.938, 10.384, 19.901], [0.685, 5.084, 21.848], [7.683, 10.338, 21.862], [7.688, 5.085, 21.848], [2.436, 5.132, 19.892], [0.5, 3.809, 18.151], [9.621, 6.282, 12.675], [2.535, 0.173, 17.776], [7.683, 2.28, 21.903], [8.058, 8.676, 13.881], [7.683, 7.525, 21.906], [3.924, 3.504, 14.44], [5.935, 6.38, 21.478], [7.879, 7.854, 15.632], [4.184, 2.278, 21.906], [0.686, 8.972, 20.388], [10.215, 5.302, 14.197], [7.818, 2.964, 16.37], [2.436, 2.604, 20.09], [9.436, 7.857, 20.096], [7.685, 8.971, 20.386], [9.434, 10.384, 19.906], [5.814, 5.46, 17.673], [5.935, 7.857, 20.095], [2.435, 10.385, 19.903], [9.435, 6.379, 21.478], [9.434, 1.137, 21.487], [2.435, 6.38, 21.478], [0.644, 9.23, 18.29], [9.371, 5.452, 17.679], [0.685, 2.28, 21.902], [9.314, 0.08, 17.786], [5.935, 1.133, 21.484], [6.037, 8.894, 16.225], [0.712, 8.114, 16.64], [7.443, 6.224, 14.469], [2.425, 4.394, 16.435], [2.342, 6.989, 16.234], [5.888, 3.833, 16.331], [9.73, 1.901, 16.597], [9.434, 2.605, 20.092], [4.189, 10.336, 21.859], [4.264, 6.683, 18.003], [4.186, 5.084, 21.848], [4.197, 4.056, 18.247], [2.277, 9.49, 16.235], [0.655, 1.146, 18.408], [4.08, 7.99, 15.97], [9.436, 5.132, 19.89], [5.934, 2.605, 20.091], [7.684, 3.719, 20.373], [2.436, 7.858, 20.095], [5.11, 6.253, 15.718], [3.836, 3.052, 16.441], [2.435, 1.135, 21.485], [7.711, 9.351, 18.328], [0.685, 7.524, 21.906], [5.715, 4.906, 14.164], [8.668, 9.977, 12.602], [7.418, 1.127, 17.178], [0.226, 1.777, 12.721], [7.726, 7.05, 12.486], [3.793, 8.394, 14.028], [7.622, 6.498, 17.41], [1.611, 4.96, 13.878], [7.797, 3.968, 18.168]]}, "structure_after_r2SCAN": {"cell_angstrom": [10.5, 10.5, 27.0], "elements": "O Si Si O Si Si O O O O O O O O Si Si O Si O O Si O Si O O O O O O O O O Si Si Si Si O Si O O O O O O O O O Si Si Si O O Si O Si Si Si O O Si O Si O O O O O O O O Si O O O O Hf O Hf Hf O O Hf O O Hf O O O O O O O O O Hf O O O O Hf Hf O Hf Hf Hf O O Hf O Hf O O Hf Hf Hf O Hf O Hf Hf O Hf O O O O O O O O O O O O Hf O O Hf O O Hf Hf O O Tm Mg O Mg Tm O O O O", "tags": "001111010100100111101010100001111000001110011111100001000101111000001001212112212111211222221112121212211222212222211212111111122121111222211212111111111", "positions_angstrom": [[3.792, 8.636, 7.48], [7.759, 6.128, 5.747], [9.919, 1.163, 9.265], [5.058, 9.474, 12.042], [10.419, 8.785, 8.74], [1.051, 10.062, 11.1], [2.529, 9.743, 5.551], [4.181, 5.428, 9.721], [0.84, 8.974, 7.354], [9.613, 7.375, 8.786], [9.82, 1.981, 7.882], [0.315, 0.647, 5.862], [0.822, 8.808, 10.083], [5.934, 2.507, 5.456], [5.158, 8.145, 8.221], [6.038, 9.525, 10.751], [8.338, 1.391, 12.821], [3.135, 1.907, 8.356], [6.168, 0.492, 10.064], [5.305, 6.587, 7.839], [0.12, 2.509, 17.151], [7.894, 6.068, 7.358], [4.16, 5.934, 11.259], [7.062, 10.428, 5.41], [6.598, 2.996, 9.453], [6.581, 5.103, 5.298], [7.075, 1.338, 7.608], [5.059, 8.904, 5.173], [7.426, 7.683, 5.338], [5.272, 8.485, 9.757], [2.519, 9.849, 11.728], [9.016, 2.165, 10.202], [7.994, 3.468, 10.146], [0.003, 4.905, 5.886], [1.467, 10.311, 6.635], [2.9, 5.617, 5.68], [6.392, 8.9, 7.478], [5.436, 4.038, 5.764], [3.483, 4.786, 12.2], [3.417, 7.368, 11.495], [6.896, 3.271, 14.15], [0.161, 3.307, 5.732], [8.515, 2.015, 5.56], [5.626, 6.028, 11.96], [-0.036, 10.326, 12.255], [0.806, 0.923, 10.125], [2.777, 3.263, 8.915], [8.024, 2.931, 13.029], [6.108, 1.564, 8.866], [7.073, 1.446, 5.99], [10.377, 5.223, 7.484], [4.625, 1.343, 8.188], [3.629, 8.592, 5.844], [8.654, 4.824, 9.502], [6.535, 8.962, 5.839], [9.963, 1.967, 6.262], [4.356, 5.309, 8.103], [1.52, 2.062, 16.402], [9.2, 5.596, 5.164], [2.384, 3.947, 13.132], [1.686, 2.662, 12.541], [3.597, 8.769, 12.334], [9.454, 10.127, 8.878], [1.372, 5.433, 5.212], [4.016, 4.548, 5.093], [2.956, 5.472, 7.305], [5.168, 4.098, 7.379], [2.117, 0.875, 7.709], [7.5, 9.006, 11.142], [3.246, 7.139, 5.272], [9.157, 5.873, 8.337], [7.594, 3.762, 11.685], [3.677, 7.668, 21.683], [8.992, 9.399, 16.096], [0.179, 10.482, 21.638], [5.459, 10.406, 17.518], [3.64, 9.419, 17.945], [0.179, 3.863, 20.148], [3.679, 9.114, 20.161], [8.826, 4.475, 15.848], [5.431, 5.278, 19.667], [2.03, 5.782, 17.619], [0.133, 6.667, 17.847], [9.392, 6.902, 15.599], [3.678, 3.862, 20.151], [9.499, 3.489, 13.439], [3.883, 1.293, 17.063], [5.43, 10.527, 19.677], [0.178, 5.228, 21.624], [7.176, 10.482, 21.638], [7.181, 5.229, 21.624], [1.929, 5.276, 19.668], [0.003, 3.933, 17.943], [9.346, 6.281, 12.624], [2.026, 0.291, 17.547], [7.176, 2.424, 21.679], [7.786, 8.753, 13.751], [7.176, 7.669, 21.682], [3.534, 3.528, 14.282], [5.427, 6.524, 21.254], [7.417, 7.968, 15.484], [3.676, 2.422, 21.682], [0.179, 9.116, 20.164], [9.96, 5.354, 14.144], [7.358, 3.088, 16.207], [1.929, 2.748, 19.866], [8.929, 8.001, 19.872], [7.178, 9.115, 20.162], [8.927, 10.528, 19.682], [5.351, 5.573, 17.461], [5.427, 8.001, 19.871], [1.928, 10.529, 19.679], [8.928, 6.523, 21.254], [8.927, 1.281, 21.263], [1.928, 6.524, 21.254], [0.177, 9.374, 18.072], [8.903, 5.605, 17.495], [0.178, 2.424, 21.678], [8.826, 0.208, 17.576], [5.428, 1.277, 21.26], [5.584, 9.022, 16.031], [0.246, 8.242, 16.439], [6.998, 6.349, 14.339], [1.925, 4.494, 16.213], [1.873, 7.103, 16.025], [5.433, 3.94, 16.128], [9.247, 2.012, 16.391], [8.927, 2.749, 19.868], [3.682, 10.48, 21.635], [3.788, 6.811, 17.804], [3.679, 5.228, 21.624], [3.703, 4.195, 18.026], [1.782, 9.617, 16.006], [0.16, 1.286, 18.216], [3.643, 8.088, 15.876], [8.929, 5.276, 19.666], [5.426, 2.749, 19.867], [7.177, 3.863, 20.149], [1.929, 8.002, 19.871], [4.661, 6.345, 15.556], [3.36, 3.155, 16.257], [1.928, 1.279, 21.261], [7.221, 9.482, 18.11], [0.178, 7.668, 21.682], [5.322, 4.982, 14.0], [8.536, 10.03, 12.539], [6.939, 1.256, 16.992], [-0.023, 1.856, 12.613], [7.484, 7.11, 12.381], [3.503, 8.499, 13.916], [7.146, 6.641, 17.25], [1.331, 5.062, 13.664], [7.288, 4.122, 17.973]]}, "notes_on_the_results": {"known_limit": "Where our DFT code holds a lanthanide's 4f shell in the core, it uses pslibrary's PAW files with an added f projector. That projector was set by agreement with VASP, so a repeat in VASP isn't wholly independent. "}, "run_times": ["melt and quench of 2 cells with the learned potential PET-MAD, 64 runs (153 atoms): 1,889 to 3,567 s each on 4 vCPUs (AMD EPYC, Intel Xeon).", "r²SCAN relaxation in our DFT code, 128 runs (153 atoms): 100 to 646 s each on 16 vCPUs (AMD EPYC, Intel Xeon).", "HSE06 single point in our DFT code, 4 runs (153 atoms): 414 to 759 s each on 16 vCPUs (AMD EPYC)."]}